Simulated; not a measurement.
{"formula": "K2ZnSiO4", "space_group": "Pca2_1", "property": "spin–orbit splittings at the band edges", "method": {"name": "r²SCAN with spin–orbit coupling", "program": "dft", "known_error": "In our tests on 11 semiconductors with no atom heavier than tellurium, r²SCAN's split-off energies were typically 5% under the measured ones (in Carrier and Wei, arXiv:cond-mat/0403409), while its gaps are usually too narrow, and its spin splittings have had only one test against measurement (Sakano et al., arXiv:1205.3005)."}, "notes": ["The bands, and so the gap, were made self-consistent with spin–orbit coupling, with no atom moved.", "Coordinates of k are in the reciprocal axes of the conventional cell.", "The remaining notes are on the crystal's structure and ground state.", "The gap in r²SCAN is typically 20 to 30% too narrow, by our tests."], "structure": {"cell": {"a": 10.862, "b": 5.408, "c": 15.617}, "sites": [["K", "4a", 0.017, 0.0055, 0], ["K", "4a", 0.0153, 0.5059, 0.3761], ["K", "4a", 0.2345, 0.5548, 0.7524], ["K", "4a", 0.239, 0.0517, 0.6209], ["Zn", "4a", 0.0085, 0.5089, 0.1264], ["Zn", "4a", 0.2413, 0.0374, 0.8741], ["Si", "4a", 0.0072, 0.0107, 0.2491], ["Si", "4a", 0.2349, 0.533, 0.5026], ["O", "4a", 0.0127, 0.2824, 0.727], ["O", "4a", 0.0253, 0.8293, 0.6628], ["O", "4a", 0.0835, 0.9159, 0.829], ["O", "4a", 0.1051, 0.4071, 0.5341], ["O", "4a", 0.1497, 0.0732, 0.2766], ["O", "4a", 0.1756, 0.5666, 0.0859], ["O", "4a", 0.2042, 0.8036, 0.4609], ["O", "4a", 0.2036, 0.3516, 0.9304]], "relaxed_in": "r²SCAN", "starting_structure": "a calculated one from the Materials Project"}, "values": {"r²SCAN_gap_without_the_coupling_eV": 4.32, "r²SCAN_gap_with_the_coupling_eV": 4.32, "valence_top_at": "near k = (0.17, 0.5, 0)", "conduction_bottom_at": "Γ", "valence_spin_splitting_meV": 0, "valence_spin_splitting_coefficient_α_eV_Å": "under 0.05", "conduction_spin_splitting_meV": 0, "conduction_spin_splitting_coefficient_α_eV_Å": "under 0.05"}, "ground_state": {"method": "r²SCAN", "program": "dft", "energy_above_hull_meV_per_atom": 0, "magnetic_order": "none"}, "notes_on_the_results": {"notes": ["Without the coupling, neither edge is a threefold level that lies clear of the other bands, so no split-off energy is given.", "Spins at the valence edge: the band's two branches lie within 1 meV of each other. Near the zone-boundary point k = (0, 0.5, 0) they have no splitting that is linear in k, or one with a coefficient under 0.05 eV Å. The fit gives about 0.007, which is too small to be resolved here.", "Spins at the conduction edge: the band's two branches lie within 1 meV of each other. Near Γ they have no splitting that is linear in k, or one with a coefficient under 0.05 eV Å."]}, "run_times": {"this_property": ["r²SCAN+SOC single point with band energies (64 atoms, 12 k-points, with a search for the band edges over many further k-points): 10 min on 16 vCPUs (AMD EPYC)."]}}